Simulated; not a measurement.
{"formula": "MnRh2Pt", "space_group": "P4/mmm", "property": "altermagnetism and spin splitting", "method": {"name": "r²SCAN", "program": "dft", "known_error": "Its classing of a given order agreed with a second analysis for all 137 antiferromagnets in our tests, so it is as sure as the calculated order and structure."}, "notes": ["In the calculated order, spins are parallel out to 3.82 Å, and opposed in half of the Mn–Mn pairs at 3.84 Å and in 2/3 at 5.43 Å. The real crystal's pattern can be another.", "The values leave out spin–orbit coupling.", "The remaining notes are on the crystal's structure and ground state.", "r²SCAN can give a metal moments that are too large, or that the real one lacks, and can choose the wrong order."], "values": {"is_altermagnet": false, "largest_spin_moment_within_a_sphere_μB": 3.88}, "structure": {"cell": {"a": 3.845, "c": 3.825}, "sites": [["Mn", "1a", 0, 0, 0], ["Rh", "2e", 0, 0.5, 0.5], ["Pt", "1c", 0.5, 0.5, 0]], "relaxed_in": "r²SCAN", "starting_structure": "a calculated one from the Open Quantum Materials Database"}, "ground_state": {"method": "r²SCAN", "program": "dft", "energy_above_hull_meV_per_atom": 34, "magnetic_order": "antiferromagnetic"}, "notes_on_the_results": {"notes": ["It isn't an altermagnet, since a translation takes one spin's atoms to the other's, which makes the two spins' bands the same at every k-point. None of the orders that were searched is one."]}}